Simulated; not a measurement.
{"material": "amorphous Ti₀.₆Hf₀.₄O₂ on GaN", "family": "amorphous insulators on GaN and silicon carbide", "design": {"channel": "GaN", "host": "Ti", "guest": "Hf", "share": 0.4, "nitrogen": 0}, "what": "one periodic stack of amorphous Ti₀.₆Hf₀.₄O₂ and GaN(0001), with two interfaces", "formula": "Ga120Hf14Ti21H18N120O79", "method": "Quenched from the melt with the learned potential PET-MAD, and partly relaxed in r²SCAN with the channel's inner planes held. The barriers use this stack's line-up, HSE06 edges for the channel, and dielectric-dependent PBE0 edges for the vibrating glass. The channel is two mirrored halves, whose backs are capped with hydrogen and face each other across a gap.", "check_against_measurements": {"summary": "Barriers for holes were compared with 18 photoemission values from three groups, mostly of simple oxides on GaN. A change of insulator within one group's values was 0.63 eV off, against 1.03 eV for predicting no change, but among the metal oxides alone it was hardly better than predicting no change. Barriers for electrons failed the same check (1.6 eV off, no better than no change), and oxynitrides, the interface's own dipole and the other properties are unchecked.", "properties": {"barrier for holes": {"bar": "missed, with an error in a change of 0.63 eV, where 0.5 was allowed and predicting no change gives 1.03", "least_change_taken_as_resolved": "0.65 eV"}}, "failed": {"barrier for electrons": "an error in a change of 1.63 eV, against a bar of 0.50 and 1.60 for predicting no change"}}, "known_limit": "Against 12 measured cases on GaN and SiC, ten of this method's conduction edges were within about 0.8 eV, as often high as low. MgO's was about 3 eV too low, and that of an oxide of Al and Ti 1.5 eV too high. So a change in the barrier for electrons between insulators was no better than predicting none.", "caveats": ["By our own rule, a cell is partly crystallised if its cations' strongest Bragg peak is over half a perfect crystal's. Glassy ones have 0.15 to 0.4 of it, and some lie between.", "The hybrid's gaps of these glasses can miss those of real films by about 2 eV either way. Silica's is 9.9 eV against a measured 8.9 (Afanas'ev and Stesmans, 2000), and MgO's barriers on GaN are 2.3 eV for holes and 0.1 for electrons, against a measured 1.2 and 2.8 (Supardan and colleagues, 2019)."], "against_photoemission": "This very pair wasn't compared. In the check's TiO₂ on GaN, the insulator's conduction edge over the channel's valence edge is 0.53 eV above one group's measured value, and the barrier for holes is 0.34 eV above one group's measured value. This design may miss by another amount.", "quench_ps": 14.1, "partly_crystallised": false, "strongest_bragg_peak_of_the_cations": 0.437, "barriers_ev": {"electrons": 0.698, "holes": 1.061}, "r2scan_gap_at_one_k_point_ev": 2.387, "largest_force_left_ev_angstrom": 0.129, "structure_from_learned_potential": {"lattice_angstrom": [[9.567, 5.524, 0.0], [-9.567, 5.524, 0.0], [0.0, 0.0, 45.415]], "sites_fractional": [["Ga", 0.9993, 0.4978, 0.617], ["Ga", 0.1606, 0.8297, 0.6171], ["Ga", 0.9989, 0.0017, 0.6198], ["Ga", 0.1607, 0.3292, 0.6206], ["Ga", 0.3315, 0.667, 0.6166], ["Ga", 0.331, 0.1683, 0.6193], ["Ga", 0.5013, 0.4979, 0.6182], ["Ga", 0.6626, 0.8306, 0.6157], ["Ga", 0.4992, 0.0001, 0.615], ["Ga", 0.6633, 0.3293, 0.6177], ["Ga", 0.8302, 0.6678, 0.6169], ["Ga", 0.8298, 0.1668, 0.618], ["N", 0.1644, 0.6654, 0.6027], ["N", 0.3288, 1.0, 0.6049], ["N", 0.1639, 0.1664, 0.6047], ["N", 0.3306, 0.496, 0.6061], ["N", 0.4974, 0.8311, 0.6019], ["N", 0.4967, 0.3311, 0.6034], ["N", 0.6631, 0.6644, 0.6025], ["N", 0.8318, 0.9994, 0.605], ["N", 0.6663, 0.1662, 0.6025], ["N", 0.8319, 0.5, 0.6048], ["N", 0.9967, 0.8357, 0.6034], ["N", 0.9991, 0.3314, 0.6034], ["Ga", 0.1664, 0.6666, 0.5602], ["Ga", 0.3323, 0.0004, 0.561], ["Ga", 0.1663, 0.1668, 0.5614], ["Ga", 0.3326, 0.4986, 0.5616], ["Ga", 0.4996, 0.8328, 0.5597], ["Ga", 0.4994, 0.3328, 0.5608], ["Ga", 0.666, 0.6659, 0.5601], ["Ga", 0.834, 0.0004, 0.5611], ["Ga", 0.6674, 0.1671, 0.5601], ["Ga", 0.8332, 0.4998, 0.561], ["Ga", 0.9996, 0.8343, 0.5607], ["Ga", 0.0005, 0.333, 0.5608], ["N", 0.0, 0.5, 0.5465], ["N", 0.1667, 0.8333, 0.5465], ["N", 0.0, 0.0, 0.5465], ["N", 0.1667, 0.3333, 0.5465], ["N", 0.3333, 0.6667, 0.5465], ["N", 0.3333, 0.1667, 0.5465], ["N", 0.5, 0.5, 0.5465], ["N", 0.6667, 0.8333, 0.5465], ["N", 0.5, 0.0, 0.5465], ["N", 0.6667, 0.3333, 0.5465], ["N", 0.8333, 0.6667, 0.5465], ["N", 0.8333, 0.1667, 0.5465], ["Ga", 0.0, 0.5, 0.5034], ["Ga", 0.1667, 0.8333, 0.5034], ["Ga", 0.0, 0.0, 0.5034], ["Ga", 0.1667, 0.3333, 0.5034], ["Ga", 0.3333, 0.6667, 0.5034], ["Ga", 0.3333, 0.1667, 0.5034], ["Ga", 0.5, 0.5, 0.5034], ["Ga", 0.6667, 0.8333, 0.5034], ["Ga", 0.5, 0.0, 0.5034], ["Ga", 0.6667, 0.3333, 0.5034], ["Ga", 0.8333, 0.6667, 0.5034], ["Ga", 0.8333, 0.1667, 0.5034], ["N", 0.1667, 0.6667, 0.4893], ["N", 0.3333, 1.0, 0.4893], ["N", 0.1667, 0.1667, 0.4893], ["N", 0.3333, 0.5, 0.4893], ["N", 0.5, 0.8333, 0.4893], ["N", 0.5, 0.3333, 0.4893], ["N", 0.6667, 0.6667, 0.4893], ["N", 0.8333, 1.0, 0.4893], ["N", 0.6667, 0.1667, 0.4893], ["N", 0.8333, 0.5, 0.4893], ["N", 0.0, 0.8333, 0.4893], ["N", 1.0, 0.3333, 0.4893], ["Ga", 0.1667, 0.6667, 0.4462], ["Ga", 0.3333, 1.0, 0.4462], ["Ga", 0.1667, 0.1667, 0.4462], ["Ga", 0.3333, 0.5, 0.4462], ["Ga", 0.5, 0.8333, 0.4462], ["Ga", 0.5, 0.3333, 0.4462], ["Ga", 0.6667, 0.6667, 0.4462], ["Ga", 0.8333, 1.0, 0.4462], ["Ga", 0.6667, 0.1667, 0.4462], ["Ga", 0.8333, 0.5, 0.4462], ["Ga", 0.0, 0.8333, 0.4462], ["Ga", 1.0, 0.3333, 0.4462], ["N", 0.0, 0.5, 0.4321], ["N", 0.1667, 0.8333, 0.4321], ["N", 0.0, 0.0, 0.4321], ["N", 0.1667, 0.3333, 0.4321], ["N", 0.3333, 0.6667, 0.4321], ["N", 0.3333, 0.1667, 0.4321], ["N", 0.5, 0.5, 0.4321], ["N", 0.6667, 0.8333, 0.4321], ["N", 0.5, 0.0, 0.4321], ["N", 0.6667, 0.3333, 0.4321], ["N", 0.8333, 0.6667, 0.4321], ["N", 0.8333, 0.1667, 0.4321], ["Ga", 0.0, 0.5, 0.3891], ["Ga", 0.1667, 0.8333, 0.3891], ["Ga", 0.0, 0.0, 0.3891], ["Ga", 0.1667, 0.3333, 0.3891], ["Ga", 0.3333, 0.6667, 0.3891], ["Ga", 0.3333, 0.1667, 0.3891], ["Ga", 0.5, 0.5, 0.3891], ["Ga", 0.6667, 0.8333, 0.3891], ["Ga", 0.5, 0.0, 0.3891], ["Ga", 0.6667, 0.3333, 0.3891], ["Ga", 0.8333, 0.6667, 0.3891], ["Ga", 0.8333, 0.1667, 0.3891], ["N", 0.1667, 0.6667, 0.375], ["N", 0.3333, 1.0, 0.375], ["N", 0.1667, 0.1667, 0.375], ["N", 0.3333, 0.5, 0.375], ["N", 0.5, 0.8333, 0.375], ["N", 0.5, 0.3333, 0.375], ["N", 0.6667, 0.6667, 0.375], ["N", 0.8333, 1.0, 0.375], ["N", 0.6667, 0.1667, 0.375], ["N", 0.8333, 0.5, 0.375], ["N", 0.0, 0.8333, 0.375], ["N", 1.0, 0.3333, 0.375], ["H", 0.3333, 1.0, 0.3525], ["H", 0.1667, 0.1667, 0.3525], ["H", 0.3333, 0.5, 0.3525], ["H", 0.5, 0.8333, 0.3525], ["H", 0.6667, 0.6667, 0.3525], ["H", 0.6667, 0.1667, 0.3525], ["H", 0.8333, 0.5, 0.3525], ["H", 0.0, 0.8333, 0.3525], ["H", 1.0, 0.3333, 0.3525], ["Ga", 0.0034, 0.4976, 0.0002], ["Ga", 0.1702, 0.8366, 0.0008], ["Ga", 0.0017, 0.0033, 0.0002], ["Ga", 0.1707, 0.3374, 0.9989], ["Ga", 0.3388, 0.6677, 0.9998], ["Ga", 0.3379, 0.167, 0.9997], ["Ga", 0.5007, 0.4979, 0.0003], ["Ga", 0.6711, 0.8393, 0.0005], ["Ga", 0.5014, 0.9997, 0.0008], ["Ga", 0.67, 0.3367, 0.0001], ["Ga", 0.8395, 0.6701, 0.0008], ["Ga", 0.8411, 0.1705, 0.9997], ["N", 0.1703, 0.6667, 0.013], ["N", 0.3371, 0.0016, 0.0149], ["N", 0.1701, 0.1699, 0.0129], ["N", 0.3361, 0.5008, 0.0144], ["N", 0.5024, 0.8332, 0.015], ["N", 0.5042, 0.3352, 0.0149], ["N", 0.6688, 0.6684, 0.0126], ["N", 0.8366, 0.0033, 0.0149], ["N", 0.6715, 0.169, 0.0128], ["N", 0.8384, 0.5022, 0.0144], ["N", 0.0022, 0.8376, 0.0151], ["N", 0.0052, 0.3346, 0.0148], ["Ga", 0.1673, 0.6666, 0.0566], ["Ga", 0.3339, 0.0005, 0.0573], ["Ga", 0.1673, 0.1674, 0.0564], ["Ga", 0.3334, 0.5, 0.057], ["Ga", 0.5001, 0.833, 0.0574], ["Ga", 0.5005, 0.3334, 0.0573], ["Ga", 0.6668, 0.6669, 0.0566], ["Ga", 0.834, 0.0006, 0.0574], ["Ga", 0.6676, 0.1671, 0.0565], ["Ga", 0.834, 0.5001, 0.0572], ["Ga", 0.0003, 0.8342, 0.0574], ["Ga", 0.0009, 0.3334, 0.0572], ["N", 0.0, 0.5, 0.0713], ["N", 0.1667, 0.8333, 0.0713], ["N", 0.0, 0.0, 0.0713], ["N", 0.1667, 0.3333, 0.0713], ["N", 0.3333, 0.6667, 0.0713], ["N", 0.3333, 0.1667, 0.0713], ["N", 0.5, 0.5, 0.0713], ["N", 0.6667, 0.8333, 0.0713], ["N", 0.5, 0.0, 0.0713], ["N", 0.6667, 0.3333, 0.0713], ["N", 0.8333, 0.6667, 0.0713], ["N", 0.8333, 0.1667, 0.0713], ["Ga", 0.0, 0.5, 0.1144], ["Ga", 0.1667, 0.8333, 0.1144], ["Ga", 0.0, 0.0, 0.1144], ["Ga", 0.1667, 0.3333, 0.1144], ["Ga", 0.3333, 0.6667, 0.1144], ["Ga", 0.3333, 0.1667, 0.1144], ["Ga", 0.5, 0.5, 0.1144], ["Ga", 0.6667, 0.8333, 0.1144], ["Ga", 0.5, 0.0, 0.1144], ["Ga", 0.6667, 0.3333, 0.1144], ["Ga", 0.8333, 0.6667, 0.1144], ["Ga", 0.8333, 0.1667, 0.1144], ["N", 0.1667, 0.6667, 0.1285], ["N", 0.3333, 1.0, 0.1285], ["N", 0.1667, 0.1667, 0.1285], ["N", 0.3333, 0.5, 0.1285], ["N", 0.5, 0.8333, 0.1285], ["N", 0.5, 0.3333, 0.1285], ["N", 0.6667, 0.6667, 0.1285], ["N", 0.8333, 1.0, 0.1285], ["N", 0.6667, 0.1667, 0.1285], ["N", 0.8333, 0.5, 0.1285], ["N", 0.0, 0.8333, 0.1285], ["N", 1.0, 0.3333, 0.1285], ["Ga", 0.1667, 0.6667, 0.1716], ["Ga", 0.3333, 1.0, 0.1716], ["Ga", 0.1667, 0.1667, 0.1716], ["Ga", 0.3333, 0.5, 0.1716], ["Ga", 0.5, 0.8333, 0.1716], ["Ga", 0.5, 0.3333, 0.1716], ["Ga", 0.6667, 0.6667, 0.1716], ["Ga", 0.8333, 1.0, 0.1716], ["Ga", 0.6667, 0.1667, 0.1716], ["Ga", 0.8333, 0.5, 0.1716], ["Ga", 0.0, 0.8333, 0.1716], ["Ga", 1.0, 0.3333, 0.1716], ["N", 0.0, 0.5, 0.1857], ["N", 0.1667, 0.8333, 0.1857], ["N", 0.0, 0.0, 0.1857], ["N", 0.1667, 0.3333, 0.1857], ["N", 0.3333, 0.6667, 0.1857], ["N", 0.3333, 0.1667, 0.1857], ["N", 0.5, 0.5, 0.1857], ["N", 0.6667, 0.8333, 0.1857], ["N", 0.5, 0.0, 0.1857], ["N", 0.6667, 0.3333, 0.1857], ["N", 0.8333, 0.6667, 0.1857], ["N", 0.8333, 0.1667, 0.1857], ["Ga", 0.0, 0.5, 0.2287], ["Ga", 0.1667, 0.8333, 0.2287], ["Ga", 0.0, 0.0, 0.2287], ["Ga", 0.1667, 0.3333, 0.2287], ["Ga", 0.3333, 0.6667, 0.2287], ["Ga", 0.3333, 0.1667, 0.2287], ["Ga", 0.5, 0.5, 0.2287], ["Ga", 0.6667, 0.8333, 0.2287], ["Ga", 0.5, 0.0, 0.2287], ["Ga", 0.6667, 0.3333, 0.2287], ["Ga", 0.8333, 0.6667, 0.2287], ["Ga", 0.8333, 0.1667, 0.2287], ["N", 0.1667, 0.6667, 0.2428], ["N", 0.3333, 1.0, 0.2428], ["N", 0.1667, 0.1667, 0.2428], ["N", 0.3333, 0.5, 0.2428], ["N", 0.5, 0.8333, 0.2428], ["N", 0.5, 0.3333, 0.2428], ["N", 0.6667, 0.6667, 0.2428], ["N", 0.8333, 1.0, 0.2428], ["N", 0.6667, 0.1667, 0.2428], ["N", 0.8333, 0.5, 0.2428], ["N", 0.0, 0.8333, 0.2428], ["N", 1.0, 0.3333, 0.2428], ["H", 0.3333, 1.0, 0.2653], ["H", 0.1667, 0.1667, 0.2653], ["H", 0.3333, 0.5, 0.2653], ["H", 0.5, 0.8333, 0.2653], ["H", 0.6667, 0.6667, 0.2653], ["H", 0.6667, 0.1667, 0.2653], ["H", 0.8333, 0.5, 0.2653], ["H", 0.0, 0.8333, 0.2653], ["H", 1.0, 0.3333, 0.2653], ["O", 0.3743, 0.6669, 0.959], ["O", 0.076, 0.1382, 0.8096], ["Ti", 0.7664, 0.781, 0.753], ["Hf", 0.159, 0.6558, 0.6827], ["O", 0.2069, 0.6938, 0.7661], ["O", 0.4258, 0.4686, 0.8486], ["Ti", 0.6511, 0.6739, 0.6796], ["O", 0.1723, 0.1733, 0.7359], ["Ti", 0.1398, 0.0569, 0.8362], ["Hf", 0.1748, 0.1761, 0.6902], ["Hf", 0.8561, 0.5171, 0.9357], ["O", 0.8496, 0.8767, 0.9122], ["Ti", 0.9135, 0.2997, 0.7464], ["O", 0.4518, 0.1507, 0.7131], ["O", 0.832, 0.1232, 0.8384], ["O", 0.5197, 0.9963, 0.864], ["O", 0.7087, 0.6491, 0.8702], ["O", 0.6783, 0.3662, 0.9597], ["O", 0.9801, 0.4621, 0.9596], ["O", 0.3867, 0.3802, 0.9088], ["O", 0.9741, 0.4137, 0.831], ["Ti", 0.8308, 0.0138, 0.9357], ["O", 0.3661, 0.5532, 0.7555], ["O", 0.7134, 0.6853, 0.793], ["Hf", 0.116, 0.0614, 0.77], ["Hf", 0.9838, 0.8288, 0.6833], ["Hf", 0.7273, 0.115, 0.874], ["O", 0.9788, 0.9947, 0.9591], ["O", 0.7468, 0.1573, 0.7554], ["O", 0.4594, 0.6895, 0.8131], ["O", 0.2003, 0.9388, 0.7554], ["O", 0.6348, 0.3027, 0.6568], ["O", 0.3651, 0.1798, 0.9607], ["Ti", 0.2865, 0.3588, 0.8727], ["Ti", 0.1973, 0.8243, 0.7874], ["Hf", 0.8354, 0.5788, 0.7915], ["O", 0.631, 0.966, 0.7036], ["O", 0.3289, 0.6906, 0.657], ["O", 0.0084, 0.8916, 0.853], ["Ti", 0.494, 0.8497, 0.6771], ["O", 0.0212, 0.7248, 0.8021], ["Hf", 0.5161, 0.3209, 0.6846], ["O", 0.7343, 0.2914, 0.8689], ["O", 0.8657, 0.6752, 0.9603], ["O", 0.8326, 0.6539, 0.7512], ["O", 0.5162, 0.6702, 0.9153], ["O", 0.6749, 0.4826, 0.7079], ["O", 0.5011, 0.6643, 0.7022], ["Ti", 0.5, 0.8418, 0.9379], ["O", 0.0051, 0.3017, 0.7795], ["O", 0.8421, 0.1904, 0.6582], ["O", 0.2445, 0.6222, 0.8612], ["Ti", 0.6721, 0.7686, 0.8935], ["O", 0.8186, 0.7016, 0.6569], ["O", 0.171, 0.9831, 0.7011], ["O", 0.3795, 0.8427, 0.9097], ["O", 0.1276, 0.2991, 0.6621], ["O", 0.6192, 0.8285, 0.7583], ["Ti", 0.3542, 0.501, 0.9357], ["O", 0.1731, 0.9352, 0.9036], ["Ti", 0.0708, 0.7924, 0.8728], ["O", 0.1882, 0.4293, 0.9051], ["O", 0.666, 0.9513, 0.9085], ["O", 0.4466, 0.9295, 0.7518], ["O", 0.9161, 0.9356, 0.7627], ["Ti", 0.3201, 0.9787, 0.7213], ["Hf", 0.4086, 0.7985, 0.8462], ["O", 0.8533, 0.4452, 0.7624], ["O", 0.0239, 0.4895, 0.6574], ["O", 0.4722, 0.1522, 0.9062], ["O", 0.472, 0.4702, 0.9595], ["Ti", 0.0753, 0.4791, 0.8667], ["Ti", 0.3626, 0.9797, 0.8925], ["O", 0.0182, 0.0071, 0.6615], ["O", 0.3577, 0.8469, 0.8075], ["O", 0.8854, 0.3892, 0.7098], ["O", 0.3289, 0.8371, 0.7005], ["Hf", 0.4035, 0.7325, 0.7739], ["O", 0.251, 0.8633, 0.8589], ["O", 0.5985, 0.7946, 0.858], ["O", 0.3542, 0.3624, 0.7032], ["O", 0.8862, 0.1808, 0.9597], ["O", 0.4934, 0.9652, 0.9611], ["O", 0.9809, 0.2291, 0.7154], ["O", 0.7003, 0.4931, 0.8266], ["O", 0.155, 0.8489, 0.9618], ["Ti", 0.3429, 0.5126, 0.7171], ["O", 0.1857, 0.5159, 0.7067], ["O", 0.3283, 0.1974, 0.6601], ["O", 0.6904, 0.4517, 0.9082], ["O", 0.9564, 0.6919, 0.9081], ["O", 0.2515, 0.1844, 0.8634], ["Hf", 0.0226, 0.8589, 0.9363], ["O", 0.2175, 0.0148, 0.8063], ["Ti", 0.8406, 0.5197, 0.7238], ["Ti", 0.0186, 0.3419, 0.9305], ["Hf", 0.5968, 0.631, 0.8317], ["O", 0.1117, 0.7866, 0.6564], ["O", 0.9035, 0.1763, 0.9066], ["Hf", 0.5001, 0.3083, 0.9327], ["O", 0.5418, 0.5052, 0.6589], ["O", 0.7967, 0.7863, 0.7092], ["O", 0.9636, 0.4443, 0.9052], ["O", 0.1199, 0.3343, 0.8531], ["O", 0.0005, 0.6717, 0.7063], ["O", 0.6835, 0.883, 0.9603], ["O", 0.6293, 0.801, 0.6565], ["Hf", 0.7721, 0.4853, 0.867], ["Ti", 0.6239, 0.9867, 0.7414], ["O", 0.1805, 0.3769, 0.958], ["Ti", 0.9878, 0.2629, 0.8201], ["Ti", 0.9722, 0.3153, 0.6807], ["O", 0.5108, 0.9818, 0.6546], ["O", 0.9802, 0.6035, 0.8599]]}, "structure_after_r2scan": {"lattice_angstrom": [[9.567, 5.524, 0.0], [-9.567, 5.524, 0.0], [0.0, 0.0, 45.415]], "sites_fractional": [["Ga", 0.9987, 0.4976, 0.6168], ["Ga", 0.1591, 0.8294, 0.6173], ["Ga", 0.9984, 0.0016, 0.6204], ["Ga", 0.1605, 0.3289, 0.62], ["Ga", 0.3306, 0.6676, 0.6165], ["Ga", 0.329, 0.1683, 0.6201], ["Ga", 0.5008, 0.498, 0.6186], ["Ga", 0.6615, 0.8312, 0.6154], ["Ga", 0.4981, 0.0008, 0.615], ["Ga", 0.6617, 0.3292, 0.6178], ["Ga", 0.8291, 0.6684, 0.6168], ["Ga", 0.8292, 0.1669, 0.6176], ["N", 0.1633, 0.6657, 0.6027], ["N", 0.3274, 0.0, 0.605], ["N", 0.1628, 0.1656, 0.6046], ["N", 0.3305, 0.497, 0.606], ["N", 0.4965, 0.8321, 0.6018], ["N", 0.4951, 0.3311, 0.6036], ["N", 0.6618, 0.6645, 0.6026], ["N", 0.8316, 0.9995, 0.605], ["N", 0.6654, 0.1665, 0.6025], ["N", 0.8309, 0.5, 0.6049], ["N", 0.996, 0.8359, 0.6035], ["N", 0.9986, 0.3314, 0.6032], ["Ga", 0.1662, 0.6667, 0.5602], ["Ga", 0.332, 0.0006, 0.5612], ["Ga", 0.1662, 0.1665, 0.5616], ["Ga", 0.3328, 0.4988, 0.5616], ["Ga", 0.4995, 0.833, 0.5597], ["Ga", 0.4989, 0.3328, 0.561], ["Ga", 0.6657, 0.6658, 0.5601], ["Ga", 0.8342, 0.0005, 0.5612], ["Ga", 0.6673, 0.1672, 0.5601], ["Ga", 0.8329, 0.4999, 0.5611], ["Ga", 0.9995, 0.8344, 0.5608], ["Ga", 0.0005, 0.333, 0.5607], ["N", 0.0, 0.5, 0.5465], ["N", 0.1667, 0.8333, 0.5465], ["N", 0.0, 0.0, 0.5465], ["N", 0.1667, 0.3333, 0.5465], ["N", 0.3333, 0.6667, 0.5465], ["N", 0.3333, 0.1667, 0.5465], ["N", 0.5, 0.5, 0.5465], ["N", 0.6667, 0.8333, 0.5465], ["N", 0.5, 0.0, 0.5465], ["N", 0.6667, 0.3333, 0.5465], ["N", 0.8333, 0.6667, 0.5465], ["N", 0.8333, 0.1667, 0.5465], ["Ga", 0.0, 0.5, 0.5034], ["Ga", 0.1667, 0.8333, 0.5034], ["Ga", 0.0, 0.0, 0.5034], ["Ga", 0.1667, 0.3333, 0.5034], ["Ga", 0.3333, 0.6667, 0.5034], ["Ga", 0.3333, 0.1667, 0.5034], ["Ga", 0.5, 0.5, 0.5034], ["Ga", 0.6667, 0.8333, 0.5034], ["Ga", 0.5, 0.0, 0.5034], ["Ga", 0.6667, 0.3333, 0.5034], ["Ga", 0.8333, 0.6667, 0.5034], ["Ga", 0.8333, 0.1667, 0.5034], ["N", 0.1667, 0.6667, 0.4893], ["N", 0.3333, 1.0, 0.4893], ["N", 0.1667, 0.1667, 0.4893], ["N", 0.3333, 0.5, 0.4893], ["N", 0.5, 0.8333, 0.4893], ["N", 0.5, 0.3333, 0.4893], ["N", 0.6667, 0.6667, 0.4893], ["N", 0.8333, 1.0, 0.4893], ["N", 0.6667, 0.1667, 0.4893], ["N", 0.8333, 0.5, 0.4893], ["N", 0.0, 0.8333, 0.4893], ["N", 1.0, 0.3333, 0.4893], ["Ga", 0.1667, 0.6667, 0.4462], ["Ga", 0.3333, 1.0, 0.4462], ["Ga", 0.1667, 0.1667, 0.4462], ["Ga", 0.3333, 0.5, 0.4462], ["Ga", 0.5, 0.8333, 0.4462], ["Ga", 0.5, 0.3333, 0.4462], ["Ga", 0.6667, 0.6667, 0.4462], ["Ga", 0.8333, 1.0, 0.4462], ["Ga", 0.6667, 0.1667, 0.4462], ["Ga", 0.8333, 0.5, 0.4462], ["Ga", 0.0, 0.8333, 0.4462], ["Ga", 1.0, 0.3333, 0.4462], ["N", 0.0, 0.5, 0.4321], ["N", 0.1667, 0.8333, 0.4321], ["N", 0.0, 0.0, 0.4321], ["N", 0.1667, 0.3333, 0.4321], ["N", 0.3333, 0.6667, 0.4321], ["N", 0.3333, 0.1667, 0.4321], ["N", 0.5, 0.5, 0.4321], ["N", 0.6667, 0.8333, 0.4321], ["N", 0.5, 0.0, 0.4321], ["N", 0.6667, 0.3333, 0.4321], ["N", 0.8333, 0.6667, 0.4321], ["N", 0.8333, 0.1667, 0.4321], ["Ga", 0.0, 0.5, 0.3891], ["Ga", 0.1667, 0.8333, 0.3891], ["Ga", 0.0, 0.0, 0.3891], ["Ga", 0.1667, 0.3333, 0.3891], ["Ga", 0.3333, 0.6667, 0.3891], ["Ga", 0.3333, 0.1667, 0.3891], ["Ga", 0.5, 0.5, 0.3891], ["Ga", 0.6667, 0.8333, 0.3891], ["Ga", 0.5, 0.0, 0.3891], ["Ga", 0.6667, 0.3333, 0.3891], ["Ga", 0.8333, 0.6667, 0.3891], ["Ga", 0.8333, 0.1667, 0.3891], ["N", 0.1667, 0.6667, 0.375], ["N", 0.3333, 1.0, 0.375], ["N", 0.1667, 0.1667, 0.375], ["N", 0.3333, 0.5, 0.375], ["N", 0.5, 0.8333, 0.375], ["N", 0.5, 0.3333, 0.375], ["N", 0.6667, 0.6667, 0.375], ["N", 0.8333, 1.0, 0.375], ["N", 0.6667, 0.1667, 0.375], ["N", 0.8333, 0.5, 0.375], ["N", 0.0, 0.8333, 0.375], ["N", 1.0, 0.3333, 0.375], ["H", 0.3333, 1.0, 0.3525], ["H", 0.1667, 0.1667, 0.3525], ["H", 0.3333, 0.5, 0.3525], ["H", 0.5, 0.8333, 0.3525], ["H", 0.6667, 0.6667, 0.3525], ["H", 0.6667, 0.1667, 0.3525], ["H", 0.8333, 0.5, 0.3525], ["H", 0.0, 0.8333, 0.3525], ["H", 1.0, 0.3333, 0.3525], ["Ga", 0.003, 0.4966, 0.0003], ["Ga", 0.1699, 0.8357, 0.0006], ["Ga", 0.0015, 0.0025, 0.0001], ["Ga", 0.1704, 0.3368, 0.9991], ["Ga", 0.3389, 0.6669, 0.9997], ["Ga", 0.3377, 0.1664, 0.9996], ["Ga", 0.5007, 0.4973, 0.0004], ["Ga", 0.671, 0.8385, 0.0005], ["Ga", 0.5011, 0.9987, 0.0002], ["Ga", 0.6696, 0.3358, 0.0004], ["Ga", 0.8392, 0.6693, 0.0008], ["Ga", 0.8413, 0.1697, 0.9997], ["N", 0.1703, 0.6658, 0.0129], ["N", 0.3371, 0.0008, 0.0147], ["N", 0.1699, 0.1693, 0.0128], ["N", 0.3362, 0.5004, 0.0143], ["N", 0.5025, 0.8327, 0.0148], ["N", 0.5038, 0.3344, 0.0149], ["N", 0.6689, 0.6678, 0.0126], ["N", 0.8368, 0.0027, 0.0148], ["N", 0.6713, 0.1678, 0.0127], ["N", 0.8383, 0.5016, 0.0144], ["N", 0.0022, 0.837, 0.0149], ["N", 0.0052, 0.3339, 0.0148], ["Ga", 0.1673, 0.6665, 0.0566], ["Ga", 0.334, 0.0004, 0.0572], ["Ga", 0.1672, 0.1673, 0.0564], ["Ga", 0.3333, 0.4999, 0.0571], ["Ga", 0.5001, 0.8331, 0.0573], ["Ga", 0.5003, 0.3333, 0.0573], ["Ga", 0.6668, 0.6668, 0.0566], ["Ga", 0.834, 0.0006, 0.0573], ["Ga", 0.6674, 0.1667, 0.0565], ["Ga", 0.834, 0.5002, 0.0572], ["Ga", 0.0003, 0.8342, 0.0573], ["Ga", 0.0009, 0.3333, 0.0573], ["N", 0.0, 0.5, 0.0713], ["N", 0.1667, 0.8333, 0.0713], ["N", 0.0, 0.0, 0.0713], ["N", 0.1667, 0.3333, 0.0713], ["N", 0.3333, 0.6667, 0.0713], ["N", 0.3333, 0.1667, 0.0713], ["N", 0.5, 0.5, 0.0713], ["N", 0.6667, 0.8333, 0.0713], ["N", 0.5, 0.0, 0.0713], ["N", 0.6667, 0.3333, 0.0713], ["N", 0.8333, 0.6667, 0.0713], ["N", 0.8333, 0.1667, 0.0713], ["Ga", 0.0, 0.5, 0.1144], ["Ga", 0.1667, 0.8333, 0.1144], ["Ga", 0.0, 0.0, 0.1144], ["Ga", 0.1667, 0.3333, 0.1144], ["Ga", 0.3333, 0.6667, 0.1144], ["Ga", 0.3333, 0.1667, 0.1144], ["Ga", 0.5, 0.5, 0.1144], ["Ga", 0.6667, 0.8333, 0.1144], ["Ga", 0.5, 0.0, 0.1144], ["Ga", 0.6667, 0.3333, 0.1144], ["Ga", 0.8333, 0.6667, 0.1144], ["Ga", 0.8333, 0.1667, 0.1144], ["N", 0.1667, 0.6667, 0.1285], ["N", 0.3333, 1.0, 0.1285], ["N", 0.1667, 0.1667, 0.1285], ["N", 0.3333, 0.5, 0.1285], ["N", 0.5, 0.8333, 0.1285], ["N", 0.5, 0.3333, 0.1285], ["N", 0.6667, 0.6667, 0.1285], ["N", 0.8333, 1.0, 0.1285], ["N", 0.6667, 0.1667, 0.1285], ["N", 0.8333, 0.5, 0.1285], ["N", 0.0, 0.8333, 0.1285], ["N", 1.0, 0.3333, 0.1285], ["Ga", 0.1667, 0.6667, 0.1716], ["Ga", 0.3333, 1.0, 0.1716], ["Ga", 0.1667, 0.1667, 0.1716], ["Ga", 0.3333, 0.5, 0.1716], ["Ga", 0.5, 0.8333, 0.1716], ["Ga", 0.5, 0.3333, 0.1716], ["Ga", 0.6667, 0.6667, 0.1716], ["Ga", 0.8333, 1.0, 0.1716], ["Ga", 0.6667, 0.1667, 0.1716], ["Ga", 0.8333, 0.5, 0.1716], ["Ga", 0.0, 0.8333, 0.1716], ["Ga", 1.0, 0.3333, 0.1716], ["N", 0.0, 0.5, 0.1857], ["N", 0.1667, 0.8333, 0.1857], ["N", 0.0, 0.0, 0.1857], ["N", 0.1667, 0.3333, 0.1857], ["N", 0.3333, 0.6667, 0.1857], ["N", 0.3333, 0.1667, 0.1857], ["N", 0.5, 0.5, 0.1857], ["N", 0.6667, 0.8333, 0.1857], ["N", 0.5, 0.0, 0.1857], ["N", 0.6667, 0.3333, 0.1857], ["N", 0.8333, 0.6667, 0.1857], ["N", 0.8333, 0.1667, 0.1857], ["Ga", 0.0, 0.5, 0.2287], ["Ga", 0.1667, 0.8333, 0.2287], ["Ga", 0.0, 0.0, 0.2287], ["Ga", 0.1667, 0.3333, 0.2287], ["Ga", 0.3333, 0.6667, 0.2287], ["Ga", 0.3333, 0.1667, 0.2287], ["Ga", 0.5, 0.5, 0.2287], ["Ga", 0.6667, 0.8333, 0.2287], ["Ga", 0.5, 0.0, 0.2287], ["Ga", 0.6667, 0.3333, 0.2287], ["Ga", 0.8333, 0.6667, 0.2287], ["Ga", 0.8333, 0.1667, 0.2287], ["N", 0.1667, 0.6667, 0.2428], ["N", 0.3333, 1.0, 0.2428], ["N", 0.1667, 0.1667, 0.2428], ["N", 0.3333, 0.5, 0.2428], ["N", 0.5, 0.8333, 0.2428], ["N", 0.5, 0.3333, 0.2428], ["N", 0.6667, 0.6667, 0.2428], ["N", 0.8333, 1.0, 0.2428], ["N", 0.6667, 0.1667, 0.2428], ["N", 0.8333, 0.5, 0.2428], ["N", 0.0, 0.8333, 0.2428], ["N", 1.0, 0.3333, 0.2428], ["H", 0.3333, 1.0, 0.2653], ["H", 0.1667, 0.1667, 0.2653], ["H", 0.3333, 0.5, 0.2653], ["H", 0.5, 0.8333, 0.2653], ["H", 0.6667, 0.6667, 0.2653], ["H", 0.6667, 0.1667, 0.2653], ["H", 0.8333, 0.5, 0.2653], ["H", 0.0, 0.8333, 0.2653], ["H", 1.0, 0.3333, 0.2653], ["O", 0.3736, 0.664, 0.9589], ["O", 0.0745, 0.1289, 0.8107], ["Ti", 0.7679, 0.7717, 0.7541], ["Hf", 0.1564, 0.6549, 0.6829], ["O", 0.2111, 0.691, 0.7661], ["O", 0.4268, 0.4626, 0.8486], ["Ti", 0.6478, 0.6784, 0.679], ["O", 0.1791, 0.1705, 0.7381], ["Ti", 0.1407, 0.0502, 0.8373], ["Hf", 0.166, 0.1752, 0.6923], ["Hf", 0.8543, 0.5121, 0.9362], ["O", 0.8495, 0.8722, 0.9121], ["Ti", 0.9272, 0.295, 0.7458], ["O", 0.4473, 0.1467, 0.713], ["O", 0.8312, 0.1178, 0.8382], ["O", 0.5216, 0.9921, 0.8637], ["O", 0.7096, 0.6427, 0.8706], ["O", 0.6769, 0.3622, 0.96], ["O", 0.9797, 0.4587, 0.9597], ["O", 0.3853, 0.3754, 0.9092], ["O", 0.9789, 0.4082, 0.831], ["Ti", 0.831, 0.0101, 0.9358], ["O", 0.3677, 0.5507, 0.7557], ["O", 0.7163, 0.6791, 0.7932], ["Hf", 0.1183, 0.0558, 0.7714], ["Hf", 0.9791, 0.8245, 0.6838], ["Hf", 0.7284, 0.1098, 0.8741], ["O", 0.9785, 0.991, 0.9589], ["O", 0.7632, 0.1497, 0.7541], ["O", 0.4647, 0.6861, 0.8135], ["O", 0.2025, 0.934, 0.7565], ["O", 0.6293, 0.302, 0.6566], ["O", 0.3637, 0.1776, 0.9605], ["Ti", 0.2874, 0.353, 0.873], ["Ti", 0.1994, 0.8178, 0.7882], ["Hf", 0.8372, 0.5695, 0.7916], ["O", 0.6292, 0.9613, 0.7033], ["O", 0.3265, 0.6931, 0.6566], ["O", 0.0083, 0.8836, 0.8533], ["Ti", 0.4892, 0.8517, 0.6769], ["O", 0.0215, 0.7167, 0.8022], ["Hf", 0.5107, 0.3168, 0.6849], ["O", 0.7364, 0.2858, 0.8683], ["O", 0.864, 0.6717, 0.9602], ["O", 0.8343, 0.6448, 0.7514], ["O", 0.5153, 0.665, 0.9154], ["O", 0.6739, 0.4632, 0.7098], ["O", 0.4968, 0.6643, 0.7016], ["Ti", 0.501, 0.8382, 0.9381], ["O", 0.0147, 0.2976, 0.7794], ["O", 0.8414, 0.1898, 0.6578], ["O", 0.2473, 0.6139, 0.8608], ["Ti", 0.6725, 0.7626, 0.8937], ["O", 0.8156, 0.7034, 0.6565], ["O", 0.1639, 0.9795, 0.7022], ["O", 0.381, 0.8347, 0.9089], ["O", 0.1294, 0.3006, 0.661], ["O", 0.6216, 0.8213, 0.7582], ["Ti", 0.3541, 0.4976, 0.936], ["O", 0.1736, 0.9278, 0.9035], ["Ti", 0.0722, 0.7848, 0.8731], ["O", 0.1857, 0.4228, 0.9049], ["O", 0.6657, 0.9468, 0.9089], ["O", 0.4528, 0.9258, 0.752], ["O", 0.92, 0.9285, 0.7619], ["Ti", 0.3149, 0.9764, 0.7216], ["Hf", 0.4113, 0.793, 0.8468], ["O", 0.8585, 0.4368, 0.7627], ["O", 0.0251, 0.4889, 0.6571], ["O", 0.4728, 0.1465, 0.9064], ["O", 0.4727, 0.4687, 0.9597], ["Ti", 0.0779, 0.472, 0.8672], ["Ti", 0.3638, 0.9735, 0.8927], ["O", 0.0148, 0.004, 0.6619], ["O", 0.3603, 0.8415, 0.808], ["O", 0.894, 0.3819, 0.7101], ["O", 0.3258, 0.8362, 0.7006], ["Hf", 0.4084, 0.7298, 0.7746], ["O", 0.2523, 0.8561, 0.8591], ["O", 0.6006, 0.7888, 0.8583], ["O", 0.3501, 0.3605, 0.7032], ["O", 0.8848, 0.1771, 0.9596], ["O", 0.4942, 0.9641, 0.9605], ["O", 0.0017, 0.2268, 0.713], ["O", 0.7042, 0.4887, 0.8269], ["O", 0.1536, 0.8433, 0.9616], ["Ti", 0.3422, 0.5122, 0.7173], ["O", 0.1866, 0.5177, 0.7066], ["O", 0.3229, 0.1953, 0.6606], ["O", 0.69, 0.4439, 0.9082], ["O", 0.9556, 0.6846, 0.9081], ["O", 0.2561, 0.1798, 0.8641], ["Hf", 0.0214, 0.8535, 0.9362], ["O", 0.219, 0.0084, 0.8076], ["Ti", 0.8414, 0.5086, 0.7247], ["Ti", 0.0177, 0.3375, 0.931], ["Hf", 0.5991, 0.6247, 0.8323], ["O", 0.1088, 0.7856, 0.6566], ["O", 0.9036, 0.1708, 0.9066], ["Hf", 0.4999, 0.3035, 0.9327], ["O", 0.5408, 0.5064, 0.6594], ["O", 0.7911, 0.7764, 0.7093], ["O", 0.9619, 0.4374, 0.9052], ["O", 0.119, 0.3248, 0.8535], ["O", 0.9952, 0.6643, 0.7058], ["O", 0.6823, 0.8778, 0.9602], ["O", 0.6256, 0.8038, 0.6559], ["Hf", 0.7748, 0.48, 0.8675], ["Ti", 0.628, 0.9798, 0.7414], ["O", 0.1803, 0.3736, 0.9581], ["Ti", 0.9893, 0.256, 0.8205], ["Ti", 0.976, 0.3144, 0.6795], ["O", 0.5074, 0.985, 0.6546], ["O", 0.9831, 0.5966, 0.8599]]}, "definitions": "The barrier for holes is the channel's valence edge less the insulator's, and that for electrons is the insulator's conduction edge less the channel's. By our own rule, the glass's valence edge passes over one filled level for every 20 anions, which in oxides usually puts it 0.2 to 0.7 eV under the highest, and with nitrogen can put it further. Its conduction edge passes over up to as many empty levels that are spread over fewer than ten atoms.", "run_times": ["r²SCAN and HSE06 on the channel's crystal (4 atoms): 11 s on 16 vCPUs (Intel Xeon).", "melt, quench and vibrations of the glass with PET-MAD, 6 runs (105 atoms): 894 to 1,101 s each on 4 vCPUs (Intel Xeon).", "r²SCAN relaxation of the glass in the DFT code, 6 runs (105 atoms): 194 to 494 s each on 16 vCPUs (AMD EPYC).", "levels of the glass in the DFT code, once with HSE06 and twice with dielectric-dependent PBE0, 6 runs (105 atoms): 345 to 821 s each on 16 vCPUs (AMD EPYC, Intel Xeon).", "melt and quench of the insulator on the channel with PET-MAD, 10 runs (282 atoms): 1,257 to 3,407 s each on 16 vCPUs (AMD EPYC).", "r²SCAN relaxation of the stack in the DFT code, 10 runs (372 atoms): 469 to 1,020 s each on 16 vCPUs (AMD EPYC, Intel Xeon)."]}